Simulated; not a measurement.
{"formula": "KCa2(HPO4)(H2PO4)3·2H2O", "space_group": "P1", "property": "surface energy and band edges", "of": {"face": "(0 1 2)", "terminations": ["H (out of HO), with half a plane of O at 0.24 Å, half a plane of H at 1.18 Å, H at 1.57 Å, P at 1.76 Å, O at 1.87 Å, HO3 at 2.11 Å, H (out of HO) at 2.37 Å, 2 O (out of HO2) at 2.62 Å and CaPO2 at 3.22 Å beneath it as cut", "H (out of HO2), with O (out of HO) at 0.24 Å, H at 1.21 Å, half a plane of H at 1.42 Å, P at 1.77 Å, O at 1.86 Å, HO3 at 2.08 Å, H at 2.22 Å, half a plane of O at 2.42 Å, O (out of HO) at 2.64 Å and KCaPO2 at 3.14 Å beneath it as cut"]}, "method": {"name": "r²SCAN on a slab", "program": "dft"}, "notes": ["The cut isn't flat, but goes round some atoms.", "The slab's two sides differ, so its energy and stress are their means, and any pair of numbers is in the order of the terminations.", "The slab is bare and stoichiometric. A learned potential (PET-OMat) chose its cut.", "The remaining notes are on the crystal's structure and ground state.", "The gap in r²SCAN is typically 20 to 30% too narrow, by our tests."], "caution": "Some of these results are doubtful; see the notes after them.", "values": {"mean_surface_energy_J_per_m2": null, "ionisation_energy_eV": null, "electron_affinity_eV": null}, "structure": {"cell": {"a": 5.65, "b": 6.231, "c": 12.24, "alpha": 76.39, "beta": 84.56, "gamma": 65.21}, "sites": [["K", "1a", -0.0097, -0.0017, 0.0141], ["Ca", "1a", 0.5106, 0.6839, 0.5696], ["Ca", "1a", 0.513, 0.2771, 0.3705], ["H", "1a", 0.1303, 0.056, 0.2669], ["H", "1a", 0.1415, 0.3958, 0.6577], ["H", "1a", 0.2859, 0.3084, 0.1684], ["H", "1a", 0.4679, 0.0413, 0.1713], ["H", "1a", 0.4682, 0.0083, 0.9491], ["H", "1a", 0.486, 0.4714, 0.9648], ["H", "1a", 0.5412, 0.9192, 0.7639], ["H", "1a", 0.7862, 0.6779, 0.7738], ["H", "1a", 0.8747, 0.5687, 0.2787], ["H", "1a", 0.8881, 0.9171, 0.6717], ["H", "1a", 0.9564, 0.4946, 0.9875], ["P", "1a", 0.0083, 0.7701, 0.3708], ["P", "1a", 0.0139, 0.193, 0.5655], ["P", "1a", 0.3326, 0.3723, 0.8333], ["P", "1a", 0.6259, 0.6149, 0.1093], ["O", "1a", 0.0413, 0.5788, 0.2993], ["O", "1a", 0.048, 0.947, 0.6502], ["O", "1a", 0.0637, 0.5307, 0.8686], ["O", "1a", 0.2577, 0.6623, 0.4367], ["O", "1a", 0.2694, 0.1251, 0.5041], ["O", "1a", 0.3664, 0.1529, 0.2208], ["O", "1a", 0.3766, 0.4147, 0.7077], ["O", "1a", 0.3779, 0.0937, 0.8724], ["O", "1a", 0.4149, 0.5672, 0.0634], ["O", "1a", 0.5509, 0.3911, 0.8949], ["O", "1a", 0.5851, 0.8811, 0.0653], ["O", "1a", 0.6404, 0.5484, 0.237], ["O", "1a", 0.6618, 0.8097, 0.7185], ["O", "1a", 0.7534, 0.8393, 0.4327], ["O", "1a", 0.763, 0.3026, 0.5005], ["O", "1a", 0.9035, 0.4464, 0.0681], ["O", "1a", 0.9764, 0.0145, 0.2832], ["O", "1a", 0.9777, 0.3863, 0.6364]], "relaxed_in": "r²SCAN", "starting_structure": "a calculated one from the Materials Project", "slab": {"atoms": 180, "thickness_A": 22.9, "surface_cell": {"a": 5.65, "b": 14.81, "gamma": 96.1}}}, "ground_state": {"method": "r²SCAN", "program": "dft", "energy_above_hull_meV_per_atom": 1, "magnetic_order": "none"}, "notes_on_the_results": {"notes": ["As cut, the slab has an electric field inside, from a polar cut or from charge that passes between its sides, and it wasn't relaxed. Another termination of this face needn't have one. Such a field tilts a slab's levels, and makes its energy depend on its thickness. So its figures are unreliable, and none is given as a value.", "The cut breaks 4.8 Ca–O (2.50 to 2.62 Å) and 2.4 K–O (2.85 to 3.31 Å) bonds per nm², besides 1.2 H–O (1.42 Å) contacts and 6.0 H···O (1.53 to 1.84 Å) hydrogen bonds, for the two new faces together."], "on_the_method": {"known_error": "None applies, since it gives no value."}}, "run_times": {"this_property": ["The learned potential PET-OMat, first guess at the structure, which DFT may not use (36 atoms): 23 s on 4 vCPUs (AMD EPYC).", "The learned potential PET-OMat, screening and relaxations of candidate slabs, 7 runs: from 3.5 min (at most 128 atoms, 1 face) to 18 min (at most 128 atoms, 14 faces) on 16 vCPUs (AMD EPYC), summing to 53 min.", "r²SCAN single point, 16 runs: from 13 s (36 atoms, 48 k-points) to 2.0 min (180 atoms, 8 k-points, cell with vacuum) on 16 vCPUs (AMD EPYC), summing to 13 min.", "r²SCAN relaxation in a fixed cell, 3 runs (6 k-points, cell with vacuum): from 1.7 min (108 atoms, 12 steps) to 2.8 min (180 atoms, 11 steps) on 16 vCPUs (AMD EPYC), summing to 6.6 min.", "r²SCAN single point with band energies, 2 runs: 10 s (36 atoms, 24 k-points, bands at 1 k-point) and 3.8 min (180 atoms, 8 k-points, bands at 17 k-points, cell with vacuum) on 16 vCPUs (AMD EPYC).", "r²SCAN single point with band energies (36 atoms, 18 k-points, bands at 1 k-point): 21 s on 4 vCPUs (AMD EPYC).", "HSE06 single point with band energies (36 atoms, 18 k-points, bands at 2 k-points): 29 s on 16 vCPUs (AMD EPYC).", "Together these used 21 vCPU-hours.", "These runs were for 7 cuts of its faces together."]}}